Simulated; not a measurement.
{"conductor": "W (bcc)", "space_group": "Im-3m (229)", "shape": "a free-standing (100) film", "atoms_in_the_bare_cut's_repeat": "W3", "nominal_thickness_nm_at_r²SCAN's_lattice": 0.48, "series": ["The (100) films of W (bcc)"], "about": "The ballistic conductance counts the channels that are open along the current, with the atoms at rest. It's the most that this perfect periodic structure could pass, with ideal contacts, and isn't a resistivity: a real line conducts far less once it's longer than a mean free path, and roughness can scatter its surface's states most.", "method": "Plane-wave PAW DFT in VASP, in r²SCAN, PBEsol, RPBE and PBEsol+SOC, at 450 eV, with the datasets W_sv, about 15 Å of vacuum and no dipole correction. The structure is r²SCAN's, and in PBEsol and RPBE it's scaled evenly to that method's own bulk volume, without being relaxed again. PBEsol+SOC adds spin–orbit coupling to PBEsol's converged potential from a run with no spin, without further self-consistency. The self-consistent run, which gives the work function, has a Gaussian smearing of 0.06 eV, and k-points that span 60 Å or more. In its fixed potential we took the bands and their slopes at 1000 k-points in r²SCAN, on a mesh that is 3 times as fine near the Fermi level. Our own script then continued each level linearly across its cell of that mesh, found the chemical potential at 300 K, and averaged the number of open channels over the electrons' energies. The bulk's values are calculated likewise, along the same direction. The nominal thickness is that of a layer that holds the conductor's atoms at the bulk's mean volume for an atom. The excess energy is at 0 K, over as much of the bulk crystal as its atoms make. 1 fΩ m² is 10⁻¹⁵ Ω m², and one quantum is 77.5 µS.", "structure_found_by": "It's a flat cut through the crystal. It keeps r²SCAN's bulk lattice along its plane, in the shortest repeat. PBEsol relaxed all its atoms, both as cut and from a shaken start with no symmetry. The shaken one ended no lower, to within 4 meV, so r²SCAN then relaxed the other. Longer repeats and other packings weren't searched, so it needn't be the lowest form, and a real film might reconstruct or break up. r²SCAN's relaxation has 0.1 eV of smearing, and k-points that span 40 Å or more. With those it also tried a start with parallel moments and one with mixed signs. The cell is 0.120 eV lower with moments, so it was relaxed again with them, and the other methods start from those. Each method's final run also started from larger moments, whose state is taken, with no further relaxation, if it's over 3 meV lower. Another magnetic order may be lower still.", "tests": "Our sums gave free electrons' exact conductance within 1% in one, two and three dimensions, but they can miscount at a node or a small gap, usually upwards, unless the mesh there is very fine. Several metals' bulk conductances are within about 1% of those that a second code, our DFT code, gave by another method, and CoSi's and CuAl2's within 3%. A finer mesh moved most tested bulks' by at most about 1%. In seven films, of Cu, Ru, Mo, NiAl, MoP, CoSi and NbAs, a cutoff of 600 eV, 5 Å more vacuum, denser k-points or a finer mesh for the bands moved r²SCAN's conductance by at most 1.1%, its excess energy by 0.4% and its work function by 0.03 eV (0.7%). ", "lab_check": "The conductance hasn't been checked against measurements. The work functions missed our check, on 24 clean faces of ten elements, in films of 1.5 nm or more, against Derry, Kern and Worth's recommended values (as arXiv:1902.07811 quotes them). On average r²SCAN's were 0.28 eV (5.9%) off, PBEsol's 0.20 eV (4.2%) and RPBE's 0.41 eV (8.7%), mostly too low, where our mark was 5%. Their changes between faces were 38 to 43% off, against a mark of 35%, though about 89% had the right sign.", "doubts": ["Some of these results are doubtful; see the notes after them."], "results": {"r²SCAN": {"ballistic_conductance_along": {"[001]": {"in_quanta_of_2e2_over_h_per_nm_of_width": 8.03, "per_area_of_the_cross_section_per_fOhm_m2": 1.31, "the_bulk's_per_fOhm_m2": 0.875, "over_the_bulk's": 1.49, "quanta_with_the_chemical_potential_shifted_by_eV": {"-0.2": 9.56, "-0.1": 8.73, "+0.1": 7.93, "+0.2": 7.91}, "percent_in_the_up_spin": 71, "conductivity_over_the_bulk's_if_all_states_had_one_lifetime": 1.13}, "[011]": {"in_quanta_of_2e2_over_h_per_nm_of_width": 8.06, "per_area_of_the_cross_section_per_fOhm_m2": 1.31, "the_bulk's_per_fOhm_m2": 0.791, "over_the_bulk's": 1.66, "quanta_with_the_chemical_potential_shifted_by_eV": {"-0.2": 9.4, "-0.1": 8.7, "+0.1": 8.0, "+0.2": 8.02}, "percent_in_the_up_spin": 68, "conductivity_over_the_bulk's_if_all_states_had_one_lifetime": 1.13}}, "density_of_states_at_the_chemical_potential_per_eV_and_atom_of_the_conductor": 0.845, "the_bulk's_density_of_states": 0.37, "work_function_eV": 4.07, "excess_energy_eV_per_atom": 1.876, "excess_energy_per_nominal_surface_J_m2": 4.48, "moments_in_the_atoms'_spheres_muB": {"least": -0.16, "most": 0.87, "sum": 1.58}}, "PBEsol": {"lengths_scaled_by": 0.9949, "ballistic_conductance_along": {"[001]": {"in_quanta_of_2e2_over_h_per_nm_of_width": 12.4, "per_area_of_the_cross_section_per_fOhm_m2": 2.03, "the_bulk's_per_fOhm_m2": 0.989, "over_the_bulk's": 2.05, "quanta_with_the_chemical_potential_shifted_by_eV": {"-0.2": 9.99, "-0.1": 12.1, "+0.1": 13.3, "+0.2": 13.9}, "percent_in_the_up_spin": 51, "conductivity_over_the_bulk's_if_all_states_had_one_lifetime": 1.3}, "[011]": {"in_quanta_of_2e2_over_h_per_nm_of_width": 12.4, "per_area_of_the_cross_section_per_fOhm_m2": 2.03, "the_bulk's_per_fOhm_m2": 0.907, "over_the_bulk's": 2.23, "quanta_with_the_chemical_potential_shifted_by_eV": {"-0.2": 10.2, "-0.1": 12.1, "+0.1": 13.2, "+0.2": 13.4}, "percent_in_the_up_spin": 51, "conductivity_over_the_bulk's_if_all_states_had_one_lifetime": 1.3}}, "density_of_states_at_the_chemical_potential_per_eV_and_atom_of_the_conductor": 2.1, "the_bulk's_density_of_states": 0.442, "work_function_eV": 4.22, "excess_energy_eV_per_atom": 1.881, "excess_energy_per_nominal_surface_J_m2": 4.54, "moments_in_the_atoms'_spheres_muB": {"least": -0.01, "most": 0.09, "sum": 0.17}}, "RPBE": {"lengths_scaled_by": 1.008, "ballistic_conductance_along": {"[001]": {"in_quanta_of_2e2_over_h_per_nm_of_width": 10.9, "per_area_of_the_cross_section_per_fOhm_m2": 1.76, "the_bulk's_per_fOhm_m2": 0.901, "over_the_bulk's": 1.95, "quanta_with_the_chemical_potential_shifted_by_eV": {"-0.2": 9.1, "-0.1": 10.4, "+0.1": 11.4, "+0.2": 11.4}, "percent_in_the_up_spin": 64, "conductivity_over_the_bulk's_if_all_states_had_one_lifetime": 1.33}, "[011]": {"in_quanta_of_2e2_over_h_per_nm_of_width": 10.8, "per_area_of_the_cross_section_per_fOhm_m2": 1.75, "the_bulk's_per_fOhm_m2": 0.819, "over_the_bulk's": 2.14, "quanta_with_the_chemical_potential_shifted_by_eV": {"-0.2": 9.4, "-0.1": 10.5, "+0.1": 11.3, "+0.2": 11.2}, "percent_in_the_up_spin": 61, "conductivity_over_the_bulk's_if_all_states_had_one_lifetime": 1.33}}, "density_of_states_at_the_chemical_potential_per_eV_and_atom_of_the_conductor": 1.41, "the_bulk's_density_of_states": 0.428, "work_function_eV": 3.94, "excess_energy_eV_per_atom": 1.7, "excess_energy_per_nominal_surface_J_m2": 3.99, "moments_in_the_atoms'_spheres_muB": {"least": -0.08, "most": 0.6, "sum": 1.12}}, "PBEsol+SOC": {"lengths_scaled_by": 0.9949, "ballistic_conductance_along": {"[001]": {"in_quanta_of_2e2_over_h_per_nm_of_width": 9.67, "per_area_of_the_cross_section_per_fOhm_m2": 1.58, "the_bulk's_per_fOhm_m2": 0.89, "over_the_bulk's": 1.78, "quanta_with_the_chemical_potential_shifted_by_eV": {"-0.2": 8.96, "-0.1": 8.92, "+0.1": 9.68, "+0.2": 9.57}, "conductivity_over_the_bulk's_if_all_states_had_one_lifetime": 0.803}, "[011]": {"in_quanta_of_2e2_over_h_per_nm_of_width": 9.24, "per_area_of_the_cross_section_per_fOhm_m2": 1.51, "the_bulk's_per_fOhm_m2": 0.824, "over_the_bulk's": 1.84, "quanta_with_the_chemical_potential_shifted_by_eV": {"-0.2": 8.13, "-0.1": 8.24, "+0.1": 9.44, "+0.2": 9.33}, "conductivity_over_the_bulk's_if_all_states_had_one_lifetime": 0.803}}, "density_of_states_at_the_chemical_potential_per_eV_and_atom_of_the_conductor": 1.9, "the_bulk's_density_of_states": 0.411}}, "agreement_on_the_conductance_per_area": {"[001]": {"range_across_methods_as_percent_of_their_mean": 43, "it_is": "above the bulk's in every method"}, "[011]": {"range_across_methods_as_percent_of_their_mean": 43, "it_is": "above the bulk's in every method"}}, "inside_the_film": {"about": "In r²SCAN. The shares of the conductance along [001] weigh each state by its projections on the atoms' spheres, which favour d orbitals.", "layers": 3, "spacings_of_the_top_layers_in_the_bulk_and_here_A": [[1.586, 1.431], [1.586, 1.431]], "percent_of_the_conductance_by_layer_from_the_top": [["W", 41.7], ["W", 16.5], ["W", 41.7]]}, "structure_in_r²SCAN": {"repeat_A": [[3.1728, 0.0, 0.0], [0.0, 3.1728, 0.0]], "currents'_directions": {"[001]": [1.0, 0.0, 0.0], "[011]": [0.707, -0.707, 0.0]}, "atoms_A": [["W", 0.0, 0.0, 7.669], ["W", 1.586, 1.586, 9.1], ["W", 0.0, 0.0, 10.531]], "their_moments_muB": [0.9, -0.17, 0.9]}, "notes_on_the_results": {"doubts": ["It has moments in r²SCAN, unlike the bulk in these runs. r²SCAN tends to overestimate a metal's moments, so they may be too large or spurious.", "The methods differ by over half on the largest moment, which is part of their spread.", "PBEsol's state has some spin, which PBEsol+SOC leaves out, so their difference needn't have the size, or even the sign, of spin–orbit coupling's own effect."]}, "run_times": ["r²SCAN relaxation of a bulk crystal, in VASP, 2 runs (1 atoms): 13 to 32 s each on 16 vCPUs (AMD EPYC, Intel Xeon).", "r²SCAN bands of a bulk crystal, in VASP (1 atoms): 272 s on 16 vCPUs (AMD EPYC).", "PBEsol relaxation of a bulk crystal, in VASP, 2 runs (1 atoms): 5 to 12 s each on 16 vCPUs (AMD EPYC).", "PBEsol bands of a bulk crystal, in VASP (1 atoms): 67 s on 16 vCPUs (Intel Xeon).", "RPBE relaxation of a bulk crystal, in VASP, 2 runs (1 atoms): 11 to 16 s each on 16 vCPUs (AMD EPYC, Intel Xeon).", "RPBE bands of a bulk crystal, in VASP (1 atoms): 48 s on 16 vCPUs (Intel Xeon).", "PBEsol bands with spin–orbit coupling of a bulk crystal, in VASP (1 atoms): 193 s on 16 vCPUs (Intel Xeon).", "PBEsol relaxation of a film, in VASP, 2 runs (3 atoms): 24 to 64 s each on 16 vCPUs (AMD EPYC, Intel Xeon).", "r²SCAN relaxation of a film, in VASP, 2 runs (3 atoms): 82 to 242 s each on 16 vCPUs (AMD EPYC, Intel Xeon).", "r²SCAN single point of a film, in VASP, 3 runs (3 atoms): 115 to 209 s each on 16 vCPUs (AMD EPYC, Intel Xeon).", "r²SCAN bands of a film, in VASP (3 atoms): 2,170 s on 16 vCPUs (Intel Xeon).", "r²SCAN single point of a bulk crystal, in VASP (1 atoms): 37 s on 16 vCPUs (AMD EPYC).", "PBEsol bands of a film, in VASP (3 atoms): 1,469 s on 16 vCPUs (AMD EPYC).", "PBEsol single point of a film, in VASP (3 atoms): 98 s on 16 vCPUs (AMD EPYC).", "PBEsol single point of a bulk crystal, in VASP (1 atoms): 30 s on 16 vCPUs (Intel Xeon).", "RPBE bands of a film, in VASP (3 atoms): 906 s on 16 vCPUs (AMD EPYC).", "RPBE single point of a film, in VASP (3 atoms): 68 s on 16 vCPUs (AMD EPYC).", "RPBE single point of a bulk crystal, in VASP (1 atoms): 21 s on 16 vCPUs (AMD EPYC).", "PBEsol bands with spin–orbit coupling of a film, in VASP (3 atoms): 1,914 s on 16 vCPUs (Intel Xeon)."]}